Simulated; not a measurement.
{"formula": "Fr2KSbI6", "space_group": "Fm-3m", "property": "refractive index and optical absorption", "method": {"name": "r²SCAN+rVV10 by independent particles, moved to HSE06's gap, without excitons, local fields, phonons or spin–orbit coupling", "program": "dft", "known_error": "In our tests on 54 crystals with direct gaps over 1.2 eV, it missed the refractive index measured below the gap by 3% on average, while Abbe numbers were about a quarter too high, and absorption near the edge was often only half the measured."}, "notes": ["The onsets share the error of HSE06's gap. In our tests on 31 oxides and halides of Zn, Cd, Ga, In, Ge, Sn or Sb, HSE06's gap was nearly always narrower than the measured one, by 0.55 eV on average.", "The remaining notes are on the crystal's structure and ground state.", "Nearly all the compounds of Fr from which the hull is built are copies of like elements' compounds, so a missing competing phase is likelier than usual.", "The gap of a halide in r²SCAN+rVV10 is typically 25 to 35% too narrow, by our tests.", "With spin–orbit coupling a gap in r²SCAN+rVV10 is usually too narrow, so it needn't be nearer the real one than the gap without."], "caution": "Some of these results are doubtful; see the notes after them.", "structure": {"cell": {"a": 12.518}, "sites": [["Fr", "8c", 0.25, 0.25, 0.25], ["K", "4a", 0, 0, 0], ["Sb", "4b", 0.5, 0.5, 0.5], ["I", "24e", 0.2611, 0, 0]], "relaxed_in": "r²SCAN+rVV10", "starting_structure": "a guess, made by putting other elements into another crystal's structure, with its cell estimated from like compounds, by learned potentials and a fit to DFT's volumes"}, "values": {"refractive_index_at_long_wavelengths": 2.08, "electronic_permittivity": 4.34, "refractive_index_at_589_nm": 2.24, "abbe_number": 7.6, "onset_of_direct_absorption_at_1_per_μm_eV": 2.99, "onset_above_band_gap_eV": 0.02, "onset_of_direct_absorption_at_10_per_μm_eV": 3.18, "direct_absorption_at_589_nm_per_μm": 0, "efficiency_of_an_ideal_solar_cell_0.5_μm_thick_by_direct_absorption_percent": 4.7}, "ground_state": {"method": "r²SCAN+rVV10", "program": "dft", "energy_above_hull_meV_per_atom": 59, "magnetic_order": "none"}, "notes_on_the_results": {"notes": ["Every transition is moved up by 0.37 eV, which makes the least direct gap 2.99 eV, as in HSE06. That is also its band gap, to within 0.02 eV.", "The transition across r²SCAN+rVV10's least direct gap, at L, is allowed: its Kane energy 2|p|²/m is 1.92 eV, as a mean over polarisations.", "Up to 10 eV, the mean ε₂, smoothed by 0.1 eV, has peaks of 8.8 at 3.8 eV, 7.0 at 4.9 eV, 6.6 at 7.0 eV and 3.4 at 9.0 eV.", "Sunlight (AM1.5G) offers 2.0 mA/cm² above the band gap of 2.97 eV, of which a film 500 nm thick on a mirror, with no reflection at its front, absorbs 1.9. With only the radiative loss of a perfect absorber with that gap, a film's efficiency would be 4.7%.", "Spin–orbit coupling, which is left out, narrows the least direct gap by 0.23 eV, and may move the onsets by as much."]}, "run_times": {"this_property": ["HSE06 single point with band energies (10 atoms, 3×3×3 k-mesh, bands at 4 k-points): 34 s on 32 vCPUs (Intel Xeon).", "r²SCAN+rVV10 single point with independent-particle optics, 2 runs (10 atoms, 4×4×4 k-mesh): 69 s (1 k-point for the optics, 30 empty bands) and 8.4 min (80 empty bands, k·p interpolation between the k-points) on 4 vCPUs (Intel Xeon).", "Together these used 56 vCPU-minutes."]}}